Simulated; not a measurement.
{"formula": "K3CeTm3S8", "space_group": "R-3m", "property": "effective masses", "method": {"name": "r²SCAN+rVV10 without spin–orbit coupling or phonons, as the bare bands' conductivity masses, averaged over each edge's carriers at 300 K", "program": "Our DFT code and BoltzTraP2 26.3.1"}, "notes": ["A carrier's mass is the harmonic mean over directions.", "The distance to the next band is the least at one k-point, among the states within 0.1 eV of the edge.", "A density-of-states mass gives the effective density of states at 300 K, and can lie under the conductivity mass where a band isn't parabolic.", "Real 4f levels, which are left out, can lie within the gap, and then take the place of a band edge.", "Spin–orbit coupling splits a degenerate valence top, and can make the holes' density-of-states mass lighter.", "Values are capped at 50 mₑ. A heavier mass is only rough, and the interpolation's noise can make it far too light.", "Coordinates of k are in the reciprocal axes of the conventional cell.", "The remaining notes are on the crystal's structure and ground state.", "Tm is calculated as trivalent, with its 4f electrons held in the core, so their moment and levels are left out. Its PAW file is pslibrary's, regenerated with an added f projector that was set by agreement with VASP.", "r²SCAN leaves the 4f electron of trivalent Ce at the Fermi level, which can make an insulator a metal. A partly filled 4f shell has several states in r²SCAN, and a calculation can end in one that is up to 0.1 eV per atom above the lowest. Tm's empty 4f level may really lie below the conduction band, and narrow the gap.", "The gap in r²SCAN+rVV10 is typically 20 to 30% too narrow, by our tests."], "caution": "Some of these results are doubtful; see the notes after them.", "structure": {"cell": {"a": 7.919, "c": 21.996}, "sites": [["K", "9d", 0.5, 0, 0.5], ["Ce", "3a", 0, 0, 0], ["Tm", "9e", 0.5, 0, 0], ["S", "6c", 0, 0, 0.2668], ["S", "18h", 0.1654, 0.8346, 0.6004]], "relaxed_in": "r²SCAN+rVV10", "starting_structure": "a calculated one from the Alexandria database"}, "values": {"electron_mass_mₑ": "over 50", "electron_masses_by_direction_mₑ": {"in the ab plane": "over 50", "along c": "over 50"}, "electron_density_of_states_mass_mₑ": 32, "effective_density_of_conduction_states_at_300_K_per_cm3": 4.6e+21, "conduction_bottom_at": "zone-boundary point k = (0, 0.5, 1)", "distance_to_the_next_conduction_band_eV": 0.18, "hole_mass_mₑ": 1.3, "hole_masses_by_direction_mₑ": {"in the ab plane": 0.92, "along c": 16}, "hole_density_of_states_mass_mₑ": 2.9, "effective_density_of_valence_states_at_300_K_per_cm3": 1.3e+20, "valence_top_at": "Γ", "distance_to_the_next_valence_band_eV": 0.0}, "ground_state": {"method": "r²SCAN+rVV10", "program": "our DFT code", "energy_above_hull_meV_per_atom": 31, "magnetic_order_without_the_4f_moments_of_Tm": "none"}, "notes_on_the_results": {"notes": ["The conduction band comes within 0.02 eV of its bottom at Γ too.", "Electrons, whose edge lies at the zone-boundary point k = (0, 0.5, 1): 1900 mₑ in the ab plane and 14000 along c, with a harmonic mean of 2700. Their band comes within 0.02 eV of that edge at Γ, where the gap counts as direct. Their density-of-states mass, with all bands and valleys, is 32.3 mₑ. At the edge's own wavevector, the next band lies 0.18 eV higher. Among the states within 0.1 eV of the edge, that vertical distance is no smaller.", "Two bands meet at the valence top, to within 5 meV.", "HSE06 puts the conduction bottom at zone-boundary point k = (0, 0, 1.5), so the electrons' masses may differ from these.", "The gap of these bands, 1.45 eV, is well under HSE06's, 2.52, so their edges may be other states than the real ones, or have other shapes.", "The conduction band may be cerium's 4f, which r²SCAN misplaces.", "The remaining notes are on the crystal's structure and ground state.", "Its Ce comes out tetravalent, with no moment, which is doubtful in a compound without N, O, F or Cl: in our tests Ce was trivalent in all 30 such compounds that had a gap and a measured structure, though most of their formulas ask for that. So the real crystal, if it exists, may have moments on Ce, and then a narrower gap or none, whatever the method's usual error."], "on_the_method": {"known_error": "We have no test on bands as narrow as its electrons', whose masses depend strongly on the functional, and whose real carriers often hop as small polarons."}}, "run_times": {"this_property": ["Our DFT code, r²SCAN+rVV10 single point with band energies, 5 runs (15 atoms, 3×3×3 k-mesh): from 6 s (bands at 24 k-points) to 38 s (bands at 320 k-points) on 16 vCPUs (Intel Xeon), summing to 1.7 min.", "Our DFT code, r²SCAN+rVV10 single point with band energies (15 atoms, 3×3×3 k-mesh, bands at 1 k-point): 17 s on 4 vCPUs (Intel Xeon).", "BoltzTraP2, band interpolation and Boltzmann transport (15 atoms, 12 bands, 260 irreducible k-points): 7 s on 4 vCPUs (AMD EPYC).", "Together these used 29 vCPU-minutes."]}}